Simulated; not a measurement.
{"formula": "Hf3MnRu4", "space_group": "P4/mmm", "property": "magnetic ground state among collinear orders", "method": {"name": "r²SCAN", "program": "dft", "known_error": "On metals of V to Ni other than oxides and halides in our tests, it told rightly whether a magnet has a net moment or is an antiferromagnet in 82 of 96, made strong magnets' net moments 14% too large on average, and gave moments to 13 of 22 that have no magnetic order. Its competing phases and elements may have used any of our builds. Put on one zero, their energies agreed within 0.13 meV per atom in nine of ten, but about one magnetic run in fifty ended in another state."}, "notes": ["The moments are spins alone, and a site's is that within a sphere whose radius is about 0.4 of its atom's shortest bond.", "A label such as Ru2 counts that element's sites, in the structure's order.", "The values with spin–orbit coupling rest on a further run, with no atom moved and the spins started along c. All the others leave it out.", "Plain r²SCAN's moments in the antiferromagnetic metals that we tested were about right where the measured ones are large, but 1 to 2 μB too high where those are about 2 μB or less. Plain r²SCAN also gives moments, small or large, to many metals that have no magnetic order."], "caution": "Some of these results are doubtful; see the notes after them.", "values": {"magnetic_order": "antiferromagnetic", "kind_of_order_is_decided_in_this_method": true, "net_moment_μB_per_formula_unit": 0.0, "site_moments_μB": {"Mn": [3.86, -3.86], "Ru2": [0.1, -0.1]}, "with_spin_orbit": {"sizes_of_spin_moments_μB": {"Mn": 3.85}}, "without_it_on_the_same_k_points": {"sizes_of_spin_moments_μB": {"Mn": 3.85}}, "list_of_orders": [{"order": "the ground state's order (spins opposed in half of the Mn–Mn pairs at 3.21 Å, half at 4.54 Å and none at 12.56 Å)", "energy_meV_per_magnetic_atom": -53}, {"order": "spins opposed in none of the Mn–Mn pairs at 3.21 Å, none at 4.54 Å and all at 12.56 Å", "energy_meV_per_magnetic_atom": -15.6}, {"order": "parallel spins", "energy_meV_per_magnetic_atom": 0}, {"order": "spins opposed in half of the Mn–Mn pairs at 3.21 Å, all at 4.54 Å and all at 12.56 Å", "energy_meV_per_magnetic_atom": 18.6}, {"order": "spins opposed in all of the Mn–Mn pairs at 3.21 Å, none at 4.54 Å and none at 12.56 Å", "energy_meV_per_magnetic_atom": 101}]}, "structure": {"cell": {"a": 3.206, "c": 12.548}, "sites": [["Hf", "1a", 0, 0, 0], ["Hf", "2g", 0, 0, 0.2607], ["Mn", "1b", 0, 0, 0.5], ["Ru", "2h", 0.5, 0.5, 0.1277], ["Ru", "2h", 0.5, 0.5, 0.3829]], "relaxed_in": "r²SCAN", "starting_structure": "a calculated one from the Alexandria database"}, "ground_state": {"method": "r²SCAN", "program": "dft", "energy_above_hull_meV_per_atom": 27}, "notes_on_the_results": {"notes": ["By their coarse meshes of k-points, the list's energies can be several meV off.", "Spins are opposed in half of the Mn–Mn pairs at 3.21 Å and in half at 4.53 Å. The spins form (110) layers 2.3 Å apart, two up and two down.", "This is the lowest state found from seven collinear starts. The list's distances and energies, per Mn, are from rougher runs with fewer k-points, on the structure relaxed from parallel spins. With the two compared states relaxed and with the full k-points, this state lies 59 meV per Mn below parallel spins. The list leaves out further states, from +23 up.", "By our own fit to the orders' energies, the couplings compete. So a non-collinear order, which this search leaves out, may be lower."]}}